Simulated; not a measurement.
{"formula": "Cs2AgBiBr6", "space_group": "Fm-3m", "property": "relaxed structure and ground state", "method": {"name": "r²SCAN+D3", "program": "dft", "in_general": "The crystal is relaxed with density functional theory in a plane-wave PAW code, using r²SCAN+D3, with spin. That is r²SCAN, a meta-GGA functional, with the D3(BJ) correction for dispersion forces. DFT starts from a learned potential's guess (PET-MAD or PET-OMat) where that lies near the starting structure, and from the starting structure too where the guess goes far. A few collinear magnetic orders are tried wherever a moment survives, and the relaxation keeps the starting symmetry unless such an order lowers it. All this is at 0 K, for perfectly ordered crystals, without zero-point energy, spin–orbit coupling or a Hubbard U. D3 adds an attraction between pairs of atoms, whose strength goes by their elements and their numbers of neighbours. It is used with Becke–Johnson damping and without its three-body term. D4 has one, but its pair terms differ too, since they depend on charges and have other fitted numbers. In the binding between layers, chains or molecules, that difference outweighed the triples in about half of 38 crystals that we compared. For some elements the pairs' strength can change abruptly with the number of neighbours, which put steps of up to 75 meV per atom in the energies of their measured crystals as we scaled the cells. Such steps turned up with Cr, Mn, Fe, Co, Ni, Ge, Mo, Tc, Ru, Pd, In, Sn, W, Re, Tl and Pb, though seldom with some of them.", "caveats": ["Spin–orbit coupling, which is left out, may narrow or close this gap. In our tests on 266 insulators with bismuth, pooled over methods from PBE and r²SCAN to hybrids and G₀W₀, it took 0.45 eV off the gap in the median, and up to 1.7."]}, "values": {"volume_Å3_per_atom": 35.77, "density_g_per_cm3": 4.93, "formation_energy_eV_per_atom": -1.303, "band_gap_eV": 1.63, "least_direct_gap_eV": 2.7, "magnetic_order": "none"}, "structure": {"cell": {"a": 11.268}, "sites": [["Cs", "8c", 0.25, 0.25, 0.25], ["Ag", "4a", 0, 0, 0], ["Bi", "4b", 0.5, 0.5, 0.5], ["Br", "24e", 0.2476, 0, 0]], "relaxed_in": "r²SCAN+D3", "starting_structure": "a calculated one from the Materials Project", "before_relaxation": {"space_group": "Fm-3m", "cell": {"a": 11.488}, "sites": [["Cs", "8c", 0.25, 0.25, 0.25], ["Ag", "4a", 0, 0, 0], ["Bi", "4b", 0.5, 0.5, 0.5], ["Br", "24e", 0.2492, 0, 0]]}}, "notes_on_the_results": {"notes": ["Relaxed Cs₂AgBiBr₆: space group Fm-3m, 10 atoms in the primitive cell, 35.77 Å³ per atom, 4.93 g/cm³", "Neighbours: Cs has 12 Br at 3.98 Å [CsBr₁₂ cuboctahedron]. Ag has 6 Br at 2.79 Å [AgBr₆ octahedron]. Bi has 6 Br at 2.84 Å [BiBr₆ octahedron]. Br has 1 Ag at 2.79 Å, 1 Bi at 2.84 Å (Ag–Br–Bi 180°) and 4 Cs at 3.98 Å.", "Formation energy: −1.303 eV per atom, from bcc Cs (space group Im-3m), fcc Ag (space group Fm-3m), rhombohedral Bi (space group R-3m) and solid Br₂ (space group Cmce).", "Magnetism: no moments survive from a start with parallel spins.", "Band gap (r²SCAN+D3): 1.63 eV, indirect, from X to L. The least direct gap is 2.70 eV, at a point near k = (0.74, 0.48, 0.28). Spin–orbit coupling, which is left out, may narrow or close this gap. In our tests on 266 insulators with bismuth, pooled over methods from PBE and r²SCAN to hybrids and G₀W₀, it took 0.45 eV off the gap in the median, and up to 1.7. Here k is in the reciprocal axes of the conventional cell."]}, "run_times": {"this_calculation": ["r²SCAN+D3 single point (10 atoms, 3×3×3 k-mesh, spin-polarised): 28 s on 4 vCPUs (Intel Xeon).", "r²SCAN+D3 relaxation, 2 runs (10 atoms): 31 s (3×3×3 k-mesh, 5 steps) and 44 s (5×5×5 k-mesh, 2 steps) on 4 vCPUs (Intel Xeon).", "r²SCAN+D3 single point with band energies, 5 runs (10 atoms, 3×3×3 k-mesh): from 8 s (bands at 11 k-points) to 21 s (bands at 17 k-points) on 4 vCPUs (Intel Xeon), summing to 69 s.", "s-dftd3, D3 dispersion energies at several volumes (10 atoms): 1 s on 4 vCPUs (AMD EPYC).", "Together these used 12 vCPU-minutes."]}}